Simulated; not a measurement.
{"formula": "CaMgSi2O6", "space_group": "C2/c", "property": "Seebeck coefficient against doping and temperature", "of": {"carriers": "electrons"}, "method": {"name": "Boltzmann equation at a constant relaxation time, on r²SCAN's bands with spin–orbit coupling", "program": "The DFT code and BoltzTraP2 26.3.1"}, "notes": ["BoltzTraP2 interpolated the bands from 200 k-points that symmetry leaves distinct, and misses further points near the edges by about 2 meV.", "Each mass is that of one parabolic band with as many electrons and the same conductivity or Seebeck coefficient.", "The values without an axis are for grains of all orientations side by side. In so low a symmetry the axes are the conductivity's principal ones, which are found anew at each doping and temperature.", "While one sign of carrier conducts, the coefficient depends on how the relaxation time changes with energy, and not on its length. The second set of values has scattering in proportion to the density of states, which in doped crystals missed measurements by more, nearly always falling short, and sometimes had the wrong sign.", "The highest power factor is sought among the dopings of 10¹⁷ to 10²¹ per cm³ that give the coefficient the carriers' own sign, and leave the Fermi level within 0.5 eV of the gap.", "Doping only moves the Fermi level in the static crystal's bands, which is crude at 10²¹ per cm³. Phonon drag and polarons are left out, and whether the crystal can be so doped or so heated isn't calculated.", "The remaining notes are on the crystal's structure and ground state.", "The gap in r²SCAN is typically 20 to 30% too narrow, by our tests."], "caution": "Some of these results are doubtful; see the notes after them.", "structure": {"cell": {"a": 9.759, "b": 8.907, "c": 5.26, "beta": 105.98}, "sites": [["Ca", "4e", 0, 0.1993, 0.25], ["Mg", "4e", 0, 0.5913, 0.25], ["Si", "8f", 0.2136, 0.0935, 0.7691], ["O", "8f", 0.1157, 0.4123, 0.1425], ["O", "8f", 0.1382, 0.2505, 0.6798], ["O", "8f", 0.1494, 0.0174, 0.0028]], "relaxed_in": "r²SCAN", "starting_structure": "a measured one from the Crystallography Open Database"}, "values": {"net_doping_per_cm3": [1e+18, 1e+19, 1e+20, 1e+21], "seebeck_coefficient_microvolt_per_K": {"300 K": [-393, -203, -63, null], "600 K": [-483, -288, -116, null], "900 K": [-536, -340, -157, null]}, "seebeck_coefficient_with_scattering_by_density_of_states_microvolt_per_K": {"300 K": [-343, -160, -40, null], "600 K": [-434, -241, -80, null], "900 K": [-486, -290, -114, null]}, "seebeck_coefficient_by_axis_microvolt_per_K": {"best conducting": {"300 K": [-393, -203, -64, null], "600 K": [-483, -288, -117, null], "900 K": [-537, -341, -159, null]}, "second": {"300 K": [-392, -203, -63, null], "600 K": [-482, -287, -116, null], "900 K": [-536, -339, -157, null]}, "third": {"300 K": [-392, -203, -63, null], "600 K": [-482, -287, -116, null], "900 K": [-535, -339, -156, null]}}, "conductivity_over_relaxation_time_1e18_per_ohm_m_s": {"300 K": [0.061, 0.6, 5.8, null], "600 K": [0.059, 0.59, 5.7, null], "900 K": [0.057, 0.57, 5.5, null]}, "conductivity_over_relaxation_time_by_axis_1e18_per_ohm_m_s": {"best conducting": {"300 K": [0.066, 0.66, 6.3, null], "600 K": [0.064, 0.64, 6.2, null], "900 K": [0.063, 0.63, 6.1, null]}, "second": {"300 K": [0.06, 0.59, 5.6, null], "600 K": [0.058, 0.58, 5.5, null], "900 K": [0.056, 0.56, 5.4, null]}, "third": {"300 K": [0.057, 0.56, 5.4, null], "600 K": [0.055, 0.55, 5.3, null], "900 K": [0.053, 0.53, 5.1, null]}}, "fermi_level_above_the_conduction_band_bottom_eV": {"300 K": [-0.05, 0.02, 0.16, null], "600 K": [-0.16, -0.03, 0.15, null], "900 K": [-0.29, -0.1, 0.13, null]}, "conductivity_mass_in_electron_masses": {"300 K": [0.46, 0.47, 0.49, null], "600 K": [0.48, 0.48, 0.5, null], "900 K": [0.49, 0.49, 0.51, null]}, "seebeck_mass_in_electron_masses": {"300 K": [0.46, 0.46, 0.46, null], "600 K": [0.46, 0.46, 0.47, null], "900 K": [0.46, 0.47, 0.47, null]}, "highest_power_factor_over_relaxation_time_1e10_W_per_m_K2_s": {"300 K": 2.8, "600 K": 7.8, "900 K": 14}, "doping_at_that_power_factor_per_cm3": {"300 K": 3e+19, "600 K": 7e+19, "900 K": 1e+20}, "seebeck_coefficient_at_that_power_factor_microvolt_per_K": {"300 K": -129, "600 K": -136, "900 K": -134}, "gap_of_these_bands_eV": 5.96}, "ground_state": {"method": "r²SCAN", "program": "dft", "energy_above_hull_meV_per_atom": 0, "magnetic_order": "none"}, "notes_on_the_results": {"notes": ["The bands have a gap of 5.96 eV, against a gap of 5.96 eV without spin–orbit coupling.", "Within 0.3 eV of their bottom, the conduction bands have minima at Γ (one valley).", "A null Seebeck coefficient at one doping is where the Fermi level would lie over 0.5 eV beyond the gap, which wasn't calculated.", "The remaining notes are on the crystal's structure and ground state.", "Learned potentials relaxed some other structures of this formula and put them higher, and DFT didn't calculate them, so one may still be lower."], "on_the_method": {"known_error": "In our only tests with gaps over 1 eV in r²SCAN, on three oxides and TiCoSb, whose gaps reach 2.2 eV, it fell short of all 14 measured coefficients, typically by a third."}}, "run_times": {"this_property": ["r²SCAN+SOC single point with band energies, 3 runs (20 atoms, 45 k-points): from 23 s (bands at 46 k-points) to 38 s (bands at 131 k-points) on 16 vCPUs (AMD EPYC), summing to 85 s.", "BoltzTraP2, band interpolation and Boltzmann transport (20 atoms, 12 bands, 200 irreducible k-points): 5 s on 4 vCPUs (Intel Xeon).", "BoltzTraP2, band interpolation and search for valleys (20 atoms, 12 bands, 200 irreducible k-points): 3 s on 4 vCPUs (Intel Xeon).", "Together these used 23 vCPU-minutes."]}}